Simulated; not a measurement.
{"formula": "AuAs2", "space_group": "Pa-3", "property": "optical response and colour of a metal", "method": {"name": "r²SCAN", "program": "dft", "known_error": "In our tests on 21 metals, its reflectance near 633 nm missed the measured one by 4 percentage points in the median, but by 19 to 28 in copper, TiN and AuAl₂, and in an earlier test by 38 in VN."}, "notes": ["The spectrum is that of independent particles, without local fields or spin–orbit coupling. The free electrons' damping isn't calculated, but taken as 0.1 eV. The transitions between bands are smeared by 0.1 eV, and their lifetimes, which would smooth peaks and dips, are left out.", "A reflectance is a flat surface's at normal incidence, and the colour is that of its mirror reflection in daylight. They and ε are means over polarisations. The film is free-standing and has that mean ε, and the sunlight is AM1.5G. The sphere is far smaller than the wavelength, and a value for a range is a mean over photon energy.", "r²SCAN puts the filled d bands of Au too high, so any transitions from them begin too low, in a true metal by some tenths of an eV.", "The lowest plasmon is taken as the first energy at which ε₁ rises through zero with an ε₂ under 2, or under 5 if that zero is sharp. The strongest peak of energy loss can lie far higher. Over 8 eV ε₁ often grazes zero, so the plasmon can be many eV wide, and another zero could have counted. Its energy hasn't been tested against measurement."], "caution": "The crystal's structure or ground state is in some doubt; see the notes after the results.", "structure": {"cell": {"a": 6.253}, "sites": [["Au", "4a", 0, 0, 0], ["As", "8c", 0.3875, 0.3875, 0.3875]], "relaxed_in": "r²SCAN", "starting_structure": "a calculated one from the Alexandria database"}, "values": {"unscreened_plasma_energy_of_free_electrons_eV": 5.02, "lowest_plasmon_eV": 17.92, "interband_onset_eV": null, "reflectance_percent": {"450 nm": 57, "550 nm": 59, "633 nm": 56, "650 nm": 55}, "permittivity_at_633_nm": {"ε1": 5.1, "ε2": 27}, "interband_ε2": {"0.5 eV": 45, "0.75 eV": 36, "1 eV": 21, "1.25 eV": 20, "1.5 eV": 21, "2 eV": 26, "3 eV": 17, "5 eV": 8.0}, "colour_CIELAB": {"L*": 80, "a*": 0, "b*": 0, "C*": 1}, "sunlight_absorbed_by_an_opaque_piece_percent": 41, "daylight_through_a_10_nm_film_percent": 17, "absorption_of_a_small_sphere_in_water_um2_per_um3": {"400 to 700 nm": 12, "700 to 1350 nm": 5.7}, "mean_interband_ε2_from_800_to_2500_nm": 27}, "ground_state": {"method": "r²SCAN", "program": "dft", "energy_above_hull_meV_per_atom": 41, "magnetic_order": "none"}, "notes_on_the_results": {"notes": ["The mean ε₁ first rises through zero at 1.25 eV, but with an ε₂ of 21 that is too damped to count as a plasmon. The lowest zero that is sharp, or has little loss, is the plasmon at 17.92 eV.", "Up to 8 eV, the mean ε₂ of the transitions between bands has local peaks of 27 at 2.1 eV and 9.2 at 4.9 eV. It is already over 1 at 0.3 eV, the lowest energy that is looked at, so no onset is given. A clear window, in which it stays under 1 just above the plasmon, is looked for only where the plasmon lies under 5 eV.", "Between 0.5 and 5 eV, a small sphere of it in water absorbs with its most prominent peak at 4.40 eV, where its cross-section for each volume is 72 μm² per μm³ and ε is −2.9 + 6.5i. The sphere's plasmon needs ε₁ near −3.5 and a small ε₂.", "The remaining notes are on the crystal's structure and ground state.", "Another structure of this formula, one built by analogy with a form of AuGeAs, in space group C2/c, lies 36 meV per atom below the crystal."]}, "run_times": {"this_property": ["r²SCAN single point with independent-particle optics (12 atoms, 250 k-points, 171 bands, k·p interpolation between the k-points): 2.1 min on 4 vCPUs (Intel Xeon)."]}}